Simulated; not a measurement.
{"formula": "NaUO(PO4)", "space_group": "C2/c", "property": "refractive index and optical absorption", "method": {"name": "r²SCAN+U by independent particles, moved to HSE06's gap, without excitons, local fields, phonons or spin–orbit coupling", "program": "dft", "known_error": "We have no test on magnets, and in our tests on 54 other crystals with direct gaps over 1.2 eV, it missed the refractive index measured below the gap by 3% on average."}, "notes": ["Spin–orbit coupling, which is left out, splits a partly filled f shell, and may change the gap and this spectrum markedly.", "The onsets share the error of HSE06's gap. We have no test on such magnets, and in our tests on four magnetic dioxides of actinides HSE06 missed the measured gap by 0.3 eV on average.", "The remaining notes are on the crystal's structure and ground state.", "The ground state's moments on uranium are the spins alone, without the orbital moments that spin–orbit coupling brings. The real moments on uranium, and their order, may be quite different, or they may vanish.", "In our tests on UO₂, CeO₂ and CeF₃, the gap in r²SCAN+U was about 1 to 3 eV too narrow (against the measured gaps in Chen and Kaltsoyannis, J. Phys. Chem. C 126, 11426, 2022; Lukens et al., Chemical Science, 2023; and Itoh et al., Journal of Luminescence, 2009).", "With spin–orbit coupling a gap in r²SCAN+U is usually too narrow, so it needn't be nearer the real one than the gap without.", "r²SCAN+U can choose the wrong magnetic order, or give one to a crystal that really has none."], "structure": {"cell": {"a": 7.195, "b": 9.074, "c": 7.839, "beta": 112.95}, "sites": [["Na", "4e", 0, 0.3384, 0.25], ["U", "4a", 0, 0, 0], ["P", "4e", 0, 0.6703, 0.25], ["O", "4e", 0, 0.0889, 0.25], ["O", "8f", 0.0939, 0.2312, 0.6435], ["O", "8f", 0.1608, 0.4317, 0.8876]], "relaxed_in": "r²SCAN+U (U = 1 eV on uranium)", "starting_structure": "a calculated one from the Alexandria database"}, "values": {"refractive_index_at_long_wavelengths": 1.71, "electronic_permittivity": 2.92, "refractive_index_at_589_nm": 1.73, "refractive_index_at_589_nm_by_polarisation": {"nearly perpendicular to the bc plane": 1.68, "along b": 1.7, "at 7° from c": 1.81}, "birefringence_at_long_wavelengths": 0.117, "birefringence_at_589_nm": 0.125, "abbe_number": 47, "onset_of_direct_absorption_at_1_per_μm_eV": 4.5, "onset_above_band_gap_eV": 0.96, "onset_of_direct_absorption_at_10_per_μm_eV": 6.34, "direct_absorption_at_589_nm_per_μm": 0, "efficiency_of_an_ideal_solar_cell_0.5_μm_thick_by_direct_absorption_percent": 0.1}, "ground_state": {"method": "r²SCAN+U", "program": "dft", "energy_above_hull_meV_per_atom": 31, "magnetic_order": "antiferromagnetic"}, "notes_on_the_results": {"notes": ["Every transition is moved up by 1.38 eV, which makes the least direct gap 3.55 eV, as in HSE06. That is also its band gap, to within 0.02 eV.", "The transition across r²SCAN+U's least direct gap, at Γ, is forbidden or nearly so: its Kane energy 2|p|²/m is under 0.01 eV. No transition at that point up to 3.0 eV higher has a mean Kane energy of 1 eV.", "Direct absorption that is under 1 per μm, but can still matter in a thick piece, begins at the least direct gap of 3.55 eV.", "Some polarisation reaches 1 per μm at 4.40 eV, and at 4.61 eV all of them do, a spread of 0.21 eV. The first polarisation lies along b and the last at 9° from a, 90° apart. In between, the strongest absorption falls back to 1.0 per μm, at 4.46 eV.", "Up to 11 eV, the mean ε₂, smoothed by 0.1 eV, has peaks of 2.1 at 7.4 eV, 2.9 at 9.3 eV and 2.9 at 10.4 eV.", "In a magnet one shift for all transitions is crude, and those within an ion's own shell, which colour many such crystals, are missing. Local fields, which are strong in a molecule or a molecular ion, would lower the index most along its bonds, and can halve the birefringence. With uranium, spin–orbit coupling could lower the edge by anything from almost nothing to about 1.2 eV, and no value from this spectrum is corrected for that. If p, d or f levels of uranium form a band edge, spin–orbit coupling mixes them, which can brighten a weak or forbidden transition, though not one that parity forbids, and can shrink the spread between polarisations. r²SCAN+U misplaces the f levels of uranium, so the transitions from or to them are unreliable."]}, "run_times": {"this_property": ["HSE06 single point with band energies, 2 runs (16 atoms, 30 k-points, spin-polarised): 4.1 min (bands at 8 k-points) and 4.2 min (bands at 6 k-points) on 16 vCPUs (AMD EPYC).", "PBEsol+U single point, 2 runs (16 atoms, 12 k-points, spin-polarised): 6 to 25 s each on 4 vCPUs (AMD EPYC).", "PBEsol+U search for the lowest filling of the orbitals (16 atoms, 12 k-points, spin-polarised, light settings): 23 s on 4 vCPUs (AMD EPYC).", "r²SCAN+U single point with independent-particle optics, 2 runs (16 atoms, 160 k-points, spin-polarised): 90 s (1 k-point for the optics, 48 empty bands) and 31 min (74 empty bands, k·p interpolation between the k-points) on 16 vCPUs (AMD EPYC).", "Together these used 11 vCPU-hours."]}}